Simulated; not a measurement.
{"formula": "YCrS3", "space_group": "Pnma", "property": "infrared spectrum", "method": {"name": "r²SCAN, from the harmonic vibrations at Γ and the Born charges, with those charges from Berry phases, and with the electronic permittivity in HSE06", "program": "dft", "known_error": "In our tests of r²SCAN on 200 measured infrared and Raman lines of 41 crystals, half of the frequencies were within 1.6% and nine in ten within 7%, soft ones worst, but no intensity was compared with a measurement; none of those tests was on a magnet."}, "notes": ["In our tests HSE06's electronic permittivity was 5% below the measured one in MnO, and 7 to 25% below PBEsol+U's in four oxides.", "By symmetry, the optical modes are 7Ag + 5B1g + 7B2g + 5B3g, seen in Raman spectra alone; 9B1u + 7B2u + 9B3u, seen in infrared spectra alone; and 8Au, seen in neither.", "Only a few kinds of bond are examined in naming a mode's motion, so it may also stretch others.", "The lines are at their harmonic, transverse frequencies. Stability away from Γ wasn't calculated. Intensities are areas, averaged over directions and for a mole of the formula as it's written. A relative one has the largest as 100, and is null where symmetry forbids the line. Brackets give the direction of the field that is absorbed. Only the main shares of the kinetic energy are given.", "The remaining notes are on the crystal's structure and ground state.", "r²SCAN can choose the wrong magnetic order, or give one to a crystal that really has none."], "caution": "Some of these results are doubtful; see the notes after them.", "values": {"infrared_active_lines": 25, "strongest_line_cm-1": 256, "its_intensity_km_per_mol": 407, "total_intensity_km_per_mol": 2665, "highest_polar_longitudinal_frequency_cm-1": 380, "lines": [{"frequency_cm-1": 44, "symmetry": "Au", "relative_intensity": null, "raman_active": false, "kinetic_energy": "Y 48%, S 42%"}, {"frequency_cm-1": 91, "symmetry": "B2g", "relative_intensity": null, "raman_active": true, "kinetic_energy": "Y 84%, S 16%"}, {"frequency_cm-1": 105, "symmetry": "B3u (∥ a)", "relative_intensity": 0, "raman_active": false, "kinetic_energy": "Y 63%, S 24%"}, {"frequency_cm-1": 106, "symmetry": "B1g", "relative_intensity": null, "raman_active": true, "kinetic_energy": "Y 57%, S 43%"}, {"frequency_cm-1": 106, "symmetry": "Ag", "relative_intensity": null, "raman_active": true, "kinetic_energy": "Y 79%, S 21%"}, {"frequency_cm-1": 110, "symmetry": "B1u (∥ c)", "relative_intensity": 12, "raman_active": false, "kinetic_energy": "Y 53%, S 30%, Cr 17%"}, {"frequency_cm-1": 112, "symmetry": "B3g", "relative_intensity": null, "raman_active": true, "kinetic_energy": "Y 94%"}, {"frequency_cm-1": 123, "symmetry": "Ag", "relative_intensity": null, "raman_active": true, "kinetic_energy": "Y 82%, S 18%"}, {"frequency_cm-1": 127, "symmetry": "Au", "relative_intensity": null, "raman_active": false, "kinetic_energy": "Cr 52%, S 29%, Y 19%"}, {"frequency_cm-1": 130, "symmetry": "B2u (∥ b)", "relative_intensity": 10, "raman_active": false, "kinetic_energy": "S 48%, Cr 41%"}, {"frequency_cm-1": 137, "symmetry": "B1u (∥ c)", "relative_intensity": 12, "raman_active": false, "kinetic_energy": "Y 55%, Cr 27%, S 18%"}, {"frequency_cm-1": 144, "symmetry": "B2u (∥ b)", "relative_intensity": 14, "raman_active": false, "kinetic_energy": "Cr 44%, Y 41%, S 15%"}, {"frequency_cm-1": 146, "symmetry": "Au", "relative_intensity": null, "raman_active": false, "kinetic_energy": "Cr 59%, S 30%"}, {"frequency_cm-1": 154, "symmetry": "B3u (∥ a)", "relative_intensity": 3, "raman_active": false, "kinetic_energy": "Cr 49%, Y 38%"}, {"frequency_cm-1": 155, "symmetry": "B2g", "relative_intensity": null, "raman_active": true, "kinetic_energy": "Y 76%, S 24%"}, {"frequency_cm-1": 170, "symmetry": "Au", "relative_intensity": null, "raman_active": false, "kinetic_energy": "S 73%, Y 15%"}, {"frequency_cm-1": 183, "symmetry": "B2u (∥ b)", "relative_intensity": 60, "raman_active": false, "kinetic_energy": "S 64%, Cr 34%"}, {"frequency_cm-1": 184, "symmetry": "B1u (∥ c)", "relative_intensity": 40, "raman_active": false, "kinetic_energy": "S 88%"}, {"frequency_cm-1": 186, "symmetry": "B3u (∥ a)", "relative_intensity": 6, "raman_active": false, "kinetic_energy": "S 50%, Cr 37%"}, {"frequency_cm-1": 191, "symmetry": "B3g", "relative_intensity": null, "raman_active": true, "kinetic_energy": "S 100%"}, {"frequency_cm-1": 192, "symmetry": "Ag", "relative_intensity": null, "raman_active": true, "kinetic_energy": "S 89%"}, {"frequency_cm-1": 203, "symmetry": "B1g", "relative_intensity": null, "raman_active": true, "kinetic_energy": "S 73%, Y 27%"}, {"frequency_cm-1": 204, "symmetry": "B2g", "relative_intensity": null, "raman_active": true, "kinetic_energy": "S 93%"}, {"frequency_cm-1": 206, "symmetry": "B1u (∥ c)", "relative_intensity": 18, "raman_active": false, "kinetic_energy": "Cr 87%", "motion": "stretches Cr–S"}, {"frequency_cm-1": 206, "symmetry": "Ag", "relative_intensity": null, "raman_active": true, "kinetic_energy": "S 92%"}, {"frequency_cm-1": 213, "symmetry": "B3u (∥ a)", "relative_intensity": 12, "raman_active": false, "kinetic_energy": "S 85%"}, {"frequency_cm-1": 222, "symmetry": "B3u (∥ a)", "relative_intensity": 9, "raman_active": false, "kinetic_energy": "Cr 48%, S 31%, Y 21%"}, {"frequency_cm-1": 225, "symmetry": "B2u (∥ b)", "relative_intensity": 23, "raman_active": false, "kinetic_energy": "Cr 79%, S 15%"}, {"frequency_cm-1": 228, "symmetry": "Au", "relative_intensity": null, "raman_active": false, "kinetic_energy": "Cr 81%, S 19%", "motion": "stretches Cr–S"}, {"frequency_cm-1": 236, "symmetry": "B2g", "relative_intensity": null, "raman_active": true, "kinetic_energy": "S 79%, Y 21%"}, {"frequency_cm-1": 240, "symmetry": "B1g", "relative_intensity": null, "raman_active": true, "kinetic_energy": "S 90%"}, {"frequency_cm-1": 242, "symmetry": "B1u (∥ c)", "relative_intensity": 0, "raman_active": false, "kinetic_energy": "S 56%, Y 33%"}, {"frequency_cm-1": 256, "symmetry": "B3u (∥ a)", "relative_intensity": 100, "raman_active": false, "kinetic_energy": "Cr 46%, S 46%", "motion": "stretches Cr–S"}, {"frequency_cm-1": 262, "symmetry": "Ag", "relative_intensity": null, "raman_active": true, "kinetic_energy": "S 95%"}, {"frequency_cm-1": 276, "symmetry": "B1u (∥ c)", "relative_intensity": 0, "raman_active": false, "kinetic_energy": "Cr 77%, S 20%", "motion": "stretches Cr–S"}, {"frequency_cm-1": 285, "symmetry": "B3g", "relative_intensity": null, "raman_active": true, "kinetic_energy": "S 96%"}, {"frequency_cm-1": 287, "symmetry": "Au", "relative_intensity": null, "raman_active": false, "kinetic_energy": "S 65%, Cr 30%", "motion": "stretches Cr–S"}, {"frequency_cm-1": 289, "symmetry": "B1g", "relative_intensity": null, "raman_active": true, "kinetic_energy": "S 97%", "motion": "stretches Cr–S"}, {"frequency_cm-1": 290, "symmetry": "B2u (∥ b)", "relative_intensity": 0, "raman_active": false, "kinetic_energy": "S 81%, Cr 19%", "motion": "stretches Cr–S"}, {"frequency_cm-1": 290, "symmetry": "B3g", "relative_intensity": null, "raman_active": true, "kinetic_energy": "S 99%", "motion": "stretches Cr–S"}, {"frequency_cm-1": 291, "symmetry": "B3u (∥ a)", "relative_intensity": 77, "raman_active": false, "kinetic_energy": "S 71%, Cr 28%", "motion": "stretches Cr–S"}, {"frequency_cm-1": 293, "symmetry": "Ag", "relative_intensity": null, "raman_active": true, "kinetic_energy": "S 88%"}, {"frequency_cm-1": 297, "symmetry": "B2u (∥ b)", "relative_intensity": 21, "raman_active": false, "kinetic_energy": "S 64%, Cr 34%", "motion": "stretches Cr–S"}, {"frequency_cm-1": 298, "symmetry": "B1u (∥ c)", "relative_intensity": 30, "raman_active": false, "kinetic_energy": "S 67%, Cr 33%", "motion": "stretches Cr–S"}, {"frequency_cm-1": 299, "symmetry": "B2g", "relative_intensity": null, "raman_active": true, "kinetic_energy": "S 96%"}, {"frequency_cm-1": 304, "symmetry": "Au", "relative_intensity": null, "raman_active": false, "kinetic_energy": "S 70%, Cr 30%", "motion": "stretches Cr–S"}, {"frequency_cm-1": 313, "symmetry": "Ag", "relative_intensity": null, "raman_active": true, "kinetic_energy": "S 97%"}, {"frequency_cm-1": 318, "symmetry": "B1u (∥ c)", "relative_intensity": 26, "raman_active": false, "kinetic_energy": "S 90%", "motion": "stretches Cr–S"}, {"frequency_cm-1": 318, "symmetry": "B2g", "relative_intensity": null, "raman_active": true, "kinetic_energy": "S 94%"}, {"frequency_cm-1": 322, "symmetry": "B2u (∥ b)", "relative_intensity": 83, "raman_active": false, "kinetic_energy": "S 72%, Cr 28%", "motion": "stretches Cr–S"}, {"frequency_cm-1": 322, "symmetry": "B3u (∥ a)", "relative_intensity": 41, "raman_active": false, "kinetic_energy": "S 68%, Cr 31%", "motion": "stretches Cr–S"}, {"frequency_cm-1": 324, "symmetry": "Au", "relative_intensity": null, "raman_active": false, "kinetic_energy": "S 73%, Cr 26%", "motion": "stretches Cr–S"}, {"frequency_cm-1": 327, "symmetry": "B1u (∥ c)", "relative_intensity": 51, "raman_active": false, "kinetic_energy": "S 79%"}, {"frequency_cm-1": 330, "symmetry": "B3u (∥ a)", "relative_intensity": 7, "raman_active": false, "kinetic_energy": "S 72%, Cr 21%"}, {"frequency_cm-1": 335, "symmetry": "B1g", "relative_intensity": null, "raman_active": true, "kinetic_energy": "S 96%", "motion": "stretches Cr–S"}, {"frequency_cm-1": 336, "symmetry": "B2g", "relative_intensity": null, "raman_active": true, "kinetic_energy": "S 98%", "motion": "stretches Cr–S"}, {"frequency_cm-1": 349, "symmetry": "B3g", "relative_intensity": null, "raman_active": true, "kinetic_energy": "S 100%", "motion": "stretches Cr–S"}]}, "structure": {"cell": {"a": 6.785, "b": 9.063, "c": 6.201}, "sites": [["Y", "4c", 0.1023, 0.25, 0.4594], ["Cr", "4a", 0, 0, 0], ["S", "4c", 0.4679, 0.25, 0.6268], ["S", "8d", 0.1876, 0.5582, 0.6778]], "relaxed_in": "r²SCAN", "starting_structure": "a calculated one from the Alexandria database"}, "ground_state": {"method": "r²SCAN", "program": "dft", "energy_above_hull_meV_per_atom": 19, "magnetic_order": "ferromagnetic", "kind_of_order_is_decided_in_this_method": false}, "notes_on_the_results": {"notes": ["The second strongest line, at 322 cm⁻¹, is 83% as strong as the strongest, so a small error could make them change places.", "The Born charges, as means over directions and each element's atoms, are 3.94 for Y, 2.94 for Cr and −2.30 for S. A line's dipole needn't follow from the mean Born charges, since their principal values run from −3.38 to −1.22 for S.", "The remaining notes are on the crystal's structure and ground state.", "The magnetic order is undecided, since the lowest states are too close to rank with confidence.", "The gap depends on the order: in r²SCAN and on the same k-points, another state, with opposed spins and no net moment, has a gap that is 0.23 eV wider.", "Without a U, the gap in r²SCAN of a compound with moments on an open d shell can be several times too narrow."]}, "run_times": {"this_property": ["r²SCAN finite-difference Γ-point phonons with their ground state (20 atoms, 72 k-points, spin-polarised): 5.4 min on 16 vCPUs (AMD EPYC).", "r²SCAN single point with Berry-phase polarisation, 18 runs (20 atoms, 144 k-points, spin-polarised): 17 to 79 s each on 16 vCPUs (AMD EPYC), summing to 15 min.", "HSE06 single point (20 atoms, 24 k-points, spin-polarised): 52 s on 16 vCPUs (AMD EPYC).", "HSE06 DFPT permittivity and Born charges with their ground state (20 atoms, 24 k-points, further k-points of its own for the field's response, spin-polarised): 9.1 min on 32 vCPUs (AMD EPYC).", "Together these used 10 vCPU-hours."]}}